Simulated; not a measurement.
{"formula": "YTiO3", "space_group": "Pnma", "property": "the elastic constants, and the bulk, shear and Young's moduli", "method": {"name": "small strains, starting from the crystal as relaxed in r²SCAN+rVV10", "program": "our DFT code", "run_in": "r²SCAN+rVV10", "as_run": ["Our DFT code strained the relaxed crystal, in r²SCAN+rVV10."], "in_general": "The cell is strained slightly along each independent direction, its atoms are relaxed, and the elastic constants are read from the stresses, in the ground state's own method and magnetic order. The moduli are Hill's means for a dense polycrystal at 0 K. They say how a perfect crystal gives at first, and nothing of when it yields or breaks. Our DFT code, VASP or ABINIT gives the forces and stresses, and our own scripts fit the constants to them. Outside our DFT code they also relax the atoms, and they correct VASP's stress for its cutoff."}, "notes": ["Our DFT code strained the relaxed crystal, in r²SCAN+rVV10."], "values": {"bulk_modulus_in_GPa": 199, "shear_modulus_in_GPa": 86, "Young's_modulus_in_GPa": 225}, "structure": {"cell": {"a": 5.701, "b": 7.571, "c": 5.288}, "sites": [["Y", "4c", 0.0755, 0.25, 0.4758], ["Ti", "4a", 0, 0, 0], ["O", "4c", 0.4569, 0.25, 0.6226], ["O", "8d", 0.1927, 0.5571, 0.6897]], "relaxed_in": "r²SCAN+rVV10", "starting_structure": "a measured one from the Crystallography Open Database"}, "notes_on_the_results": {"notes": ["Elastic constants in GPa (atoms relaxed under strains of about 1%, x along a and y in the plane of a and b): C₁₁ = 326, C₁₂ = 155, C₁₃ = 168, C₂₂ = 305, C₂₃ = 115, C₃₃ = 299, C₄₄ = 77.5, C₅₅ = 89.0, C₆₆ = 102.", "A polycrystal, by Hill's mean: bulk modulus 199 GPa, shear modulus 85.6 GPa, Young's modulus 225 GPa, Poisson's ratio 0.31."]}, "run_times": {"this_calculation": ["Our DFT code, r²SCAN+rVV10 relaxation in a fixed cell for the elastic constants, 7 runs (20 atoms, 1,404 k-points, spin-polarised): from 2.1 min (2 steps) to 18 min (5 steps) on 16 vCPUs, summing to 62 min."]}}